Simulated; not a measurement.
{"formula": "BaZn2(PO4)2", "space_group": "P2_1/c", "property": "band gap under pressure", "method": {"name": "r²SCAN, from cells of slightly less and more volume with the shape and atoms relaxed, at 0 K", "program": "dft", "known_error": "In our tests of r²SCAN on nine mostly stiff crystals without moments, the gap's dE/d ln V was on average 1.0 eV from the measured one and its dE/dP 7 meV per GPa, though a soft crystal's error per GPa can be many times that."}, "notes": ["The remaining notes are on the crystal's structure and ground state.", "The gap in r²SCAN is typically 20 to 30% too narrow, by our tests."], "values": {"gap_slope_with_pressure_meV_per_GPa": 53.8, "gap_slope_with_log_volume_eV": -3.25, "least_direct_gap_slope_with_log_volume_eV": -3.28, "hydrostatic_bulk_modulus_GPa": 60.5}, "structure": {"cell": {"a": 8.594, "b": 9.773, "c": 9.141, "beta": 91.41}, "sites": [["Ba", "4e", 0.2466, 0.0843, 0.1041], ["Zn", "4e", 0.085, 0.6814, 0.0586], ["Zn", "4e", 0.4271, 0.0745, 0.7102], ["P", "4e", 0.0578, 0.0888, 0.742], ["P", "4e", 0.4528, 0.7029, 0.0734], ["O", "4e", 0.0058, 0.0513, 0.3076], ["O", "4e", 0.045, 0.6328, 0.6294], ["O", "4e", 0.0521, 0.1921, 0.6159], ["O", "4e", 0.226, 0.0799, 0.8042], ["O", "4e", 0.297, 0.6528, 0.0096], ["O", "4e", 0.4216, 0.1933, 0.5443], ["O", "4e", 0.4446, 0.6462, 0.6237], ["O", "4e", 0.4947, 0.1111, 0.2962]], "relaxed_in": "r²SCAN", "starting_structure": "a measured one from the Crystallography Open Database"}, "ground_state": {"method": "r²SCAN", "program": "dft", "energy_above_hull_meV_per_atom": 0, "band_gap_eV": 4.81, "magnetic_order": "none"}, "notes_on_the_results": {"notes": ["With 2% less and more volume (steps of 0.02 in ln V), and the shape and atoms relaxed, the pressure changes by +1.21 and −1.21 GPa, which is a bulk modulus of 60.5 GPa. Each 1% of volume changes a by 0.21%, b by 0.24% and c by 0.56%, and the angles too.", "The r²SCAN gap changes by +65 meV when squeezed and by −66 meV when stretched, so dE/d ln V is −3.25 eV and dE/dP is 53.8 meV per GPa.", "The least direct gap changes by +65 meV when squeezed and by −66 meV when stretched, so its dE/d ln V is −3.28 eV and its dE/dP is 54.2 meV per GPa."]}, "run_times": {"this_property": ["r²SCAN relaxation in a fixed cell, 9 runs (52 atoms, 54 k-points): from 46 s (3 steps) to 1.7 min (5 steps) on 16 vCPUs, summing to 11 min.", "r²SCAN single point with band energies, 3 runs (52 atoms, 16 k-points, bands at 57 k-points): 49 to 57 s each on 16 vCPUs (AMD EPYC), summing to 2.7 min.", "Together these used 3.8 vCPU-hours."]}}